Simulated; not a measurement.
{"formula": "CaLaMgZn", "space_group": "P4mm", "property": "relaxed structure and formation energy", "method": {"name": "r²SCAN", "program": "dft", "known_error": "On alloys and other crystals with few anions or none in our tests, it missed measured formation enthalpies by 0.05 eV per atom and volumes by 1.5% on average. Its competing phases and elements may have used any of our builds. Put on one zero, their energies agreed within 0.13 meV per atom in nine of ten, but about one magnetic run in fifty ended in another state."}, "notes": ["A learned potential took the relaxation's first steps, and DFT finished it. No distortion of lower symmetry was looked for, except any that an order of spins or orbitals brings, so the crystal may be unstable against one.", "The hull is built from a list of measured and predicted phases of these elements, in the same method. Most of those were relaxed by a learned potential and then loosely by DFT, which in a few left the potential's cell as it was.", "The states at the Fermi level are averaged over about 0.1 eV.", "Our list of phases has no other structure of this formula, so none was compared."], "caution": "Some of these results are doubtful; see the notes after them.", "values": {"formation_energy_eV_per_atom": -0.186, "energy_above_hull_meV_per_atom": 35, "cohesive_energy_eV_per_atom": 2.49, "band_gap_eV": 0.0, "states_at_fermi_level_per_eV_per_atom": 0.88, "unenhanced_sommerfeld_coefficient_mJ_per_K2_per_mol_of_atoms": 2.09, "density_g_per_cm3": 3.92, "volume_Å3_per_atom": 28.48, "magnetic_order": "ferromagnetic", "kind_of_order_is_decided_in_this_method": false, "net_moment_μB_per_formula_unit": 0.26, "dimensions_of_bonding": 3, "is_polar": true, "nearest_neighbours_Å": {"Ca–Zn": 3.16, "La–Zn": 3.23, "Ca–Mg": 3.46}, "neighbours": {"Ca": "4 Zn at 3.16 Å, 4 Mg at 3.46 Å, 1 La at 3.64 Å and 4 Ca at 3.71 Å", "La": "4 Zn at 3.23 Å, 4 Mg at 3.55 Å, 1 Ca at 3.64 Å and 4 La at 3.71 Å", "Mg": "4 Ca at 3.46 Å, 4 La at 3.55 Å and 4 Mg at 3.71 Å", "Zn": "4 Ca at 3.16 Å and 4 La at 3.23 Å"}, "shortest_distances_of_other_pairs_Å": {"Zn–Zn": 3.71}, "lowest_mixture_of_other_formulas": [{"formula": "CaLaMg2", "space_group": "Fm-3m", "share_of_atoms": 0.5, "formation_energy_eV_per_atom": -0.12, "structure_is_from": "the Materials Project"}, {"formula": "CaLaZn2", "space_group": "Fm-3m", "share_of_atoms": 0.5, "formation_energy_eV_per_atom": -0.322, "structure_is_from": "the Materials Project"}], "energy_above_that_mixture_meV_per_atom": 35}, "structure": {"cell": {"a": 3.708, "c": 8.287}, "sites": [["Ca", "1a", 0, 0, 0], ["La", "1a", 0, 0, 0.4396], ["Mg", "1b", 0.5, 0.5, 0.7277], ["Zn", "1b", 0.5, 0.5, 0.2125]], "relaxed_in": "r²SCAN", "before_relaxation": {"source": "a calculated one from the Alexandria database", "space_group": "P4mm", "cell": {"a": 3.744, "c": 8.127}, "sites": [["Ca", "1a", 0, 0, 0], ["La", "1a", 0, 0, 0.4466], ["Mg", "1b", 0.5, 0.5, 0.7288], ["Zn", "1b", 0.5, 0.5, 0.2201]]}}, "notes_on_the_results": {"notes": ["The formation energy is relative to fcc Ca, double hcp La, hcp Mg and hcp Zn.", "The magnetic order is undecided, since a rougher run with opposed spins, which are slight within the atomic spheres, ended near or below parallel spins and wasn't followed up. DFT often gives a metal weak moments that the real one lacks, so this one's may not be real."]}, "run_times": {"relaxation_and_ground_state": ["The learned potential PET-MAD, first guess at the structure, which DFT may not use (4 atoms): 10 s on 4 vCPUs (AMD EPYC).", "r²SCAN single point, 10 runs: from 8 s (4 atoms, 384 k-points, light settings) to 26 s (8 atoms, 192 k-points, spin-polarised, light settings) on 4 vCPUs (AMD EPYC), summing to 2.8 min.", "r²SCAN relaxation (4 atoms, 384 k-points, spin-polarised, 6 steps): 50 s on 4 vCPUs (AMD EPYC).", "r²SCAN relaxation, 2 runs (4 atoms, 1,800 k-points, 6 steps): 25 s and 47 s (spin-polarised) on 16 vCPUs (AMD EPYC).", "r²SCAN single point with band energies (4 atoms, 1,800 k-points, bands at 198 k-points, spin-polarised): 21 s on 16 vCPUs (AMD EPYC).", "Together these used 40 vCPU-minutes."]}}